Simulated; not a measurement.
{"series": "surface segregation, as the cover changes (dopant: Bi; crystal: Ge; face: (110))", "what_changes": "the cover", "about": "These values are gathered from the members' own records, and the series may have further members that aren't given here. A pair of members is compared in the methods that have both. The methods disagree on it if two put it in opposite orders, each by more than any stated margin, and it's otherwise too close to tell if one is within that margin. Signs are counted likewise. A percentage is null where the mean size is within the margin. Agreement between methods doesn't show that they're right.", "quantities": [{"quantity": "the segregation energy from a deep layer to the lowest site in the outermost layer of the atoms that it replaces, with any cover left in place, in eV", "methods_and_checks": ["Plane-wave PAW DFT on slabs in the DFT code, with no zero-point terms. The structures were relaxed with r²SCAN+rVV10, and any other method is a single point on those. This sort of step missed our check against measurements. Against 6 measured segregation enthalpies on Si(001) and Ge(001), r²SCAN+rVV10 was off by 0.29 eV on average (53% of their mean size), and too low in 4. On the same structures the error was 0.30 eV (53%) in HSE06-D3(BJ), 0.26 eV (47%) in rev-vdW-DF2, 0.28 eV (51%) in RPBE. Of 9 differences over 0.3 eV between those cases, r²SCAN+rVV10 had the right sign in 8, and was off by 0.39 eV (72%) on average. The references are all one laboratory's, from growth that may not have reached equilibrium, and no compound was checked. RPBE has no dispersion term, so can put a state that dispersion binds, as it does a large adsorbed molecule, far too high. The methods' agreement is therefore also counted without it. "], "members": [{"member": "Cl", "note": "On a finer k-mesh, r²SCAN+rVV10 gives -0.75 eV.", "r²SCAN+rVV10": -0.82, "HSE06-D3(BJ)": -0.7, "rev-vdW-DF2": -0.8, "RPBE": -0.87}, {"member": "H", "note": "On a finer k-mesh, r²SCAN+rVV10 gives -0.16 eV.", "r²SCAN+rVV10": -0.24, "HSE06-D3(BJ)": -0.12, "rev-vdW-DF2": -0.22, "RPBE": -0.31}], "agreement": {"margin": 0.03, "all methods but RPBE": {"on_each_member's_sign": {"agree": 2, "disagree": 0}, "on_each_pair's_order": {"agree": 1, "disagree": 0}}, "all methods": {"on_each_member's_sign": {"agree": 2, "disagree": 0}, "on_each_pair's_order": {"agree": 1, "disagree": 0}}, "HSE06-D3(BJ) against r²SCAN+rVV10": {"on_each_member's_sign": {"agree": 2, "disagree": 0}, "on_each_pair's_order": {"agree": 1, "disagree": 0}, "mean_difference": 0.12, "mean_absolute_difference_as_percent_of_the_mean_size": 22.6, "mean_absolute_difference_in_changes_between_members_as_percent_of_their_mean_size": 0.0}, "rev-vdW-DF2 against r²SCAN+rVV10": {"on_each_member's_sign": {"agree": 2, "disagree": 0}, "on_each_pair's_order": {"agree": 1, "disagree": 0}, "mean_difference": 0.02, "mean_absolute_difference_as_percent_of_the_mean_size": 3.8, "mean_absolute_difference_in_changes_between_members_as_percent_of_their_mean_size": 0.0}, "RPBE against r²SCAN+rVV10": {"on_each_member's_sign": {"agree": 2, "disagree": 0}, "on_each_pair's_order": {"agree": 1, "disagree": 0}, "mean_difference": -0.06, "mean_absolute_difference_as_percent_of_the_mean_size": 11.3, "mean_absolute_difference_in_changes_between_members_as_percent_of_their_mean_size": 3.4}}}, {"quantity": "the segregation energy from a deep layer to the lowest site in the second outermost layer of the atoms that it replaces, with any cover left in place, in eV", "methods_and_checks": ["Plane-wave PAW DFT on slabs in the DFT code, with no zero-point terms. The structures were relaxed with r²SCAN+rVV10, and any other method is a single point on those. This sort of step missed our check against measurements. Against 6 measured segregation enthalpies on Si(001) and Ge(001), r²SCAN+rVV10 was off by 0.29 eV on average (53% of their mean size), and too low in 4. On the same structures the error was 0.30 eV (53%) in HSE06-D3(BJ), 0.26 eV (47%) in rev-vdW-DF2, 0.28 eV (51%) in RPBE. Of 9 differences over 0.3 eV between those cases, r²SCAN+rVV10 had the right sign in 8, and was off by 0.39 eV (72%) on average. The references are all one laboratory's, from growth that may not have reached equilibrium, and no compound was checked. RPBE has no dispersion term, so can put a state that dispersion binds, as it does a large adsorbed molecule, far too high. The methods' agreement is therefore also counted without it. "], "members": [{"member": "Cl", "note": "On a finer k-mesh, r²SCAN+rVV10 gives -0.48 eV.", "r²SCAN+rVV10": -0.56, "HSE06-D3(BJ)": -0.5, "rev-vdW-DF2": -0.6, "RPBE": -0.64}, {"member": "H", "note": "On a finer k-mesh, r²SCAN+rVV10 gives -0.09 eV.", "r²SCAN+rVV10": -0.16, "HSE06-D3(BJ)": -0.1, "rev-vdW-DF2": -0.11, "RPBE": -0.18}], "agreement": {"margin": 0.03, "all methods but RPBE": {"on_each_member's_sign": {"agree": 2, "disagree": 0}, "on_each_pair's_order": {"agree": 1, "disagree": 0}}, "all methods": {"on_each_member's_sign": {"agree": 2, "disagree": 0}, "on_each_pair's_order": {"agree": 1, "disagree": 0}}, "HSE06-D3(BJ) against r²SCAN+rVV10": {"on_each_member's_sign": {"agree": 2, "disagree": 0}, "on_each_pair's_order": {"agree": 1, "disagree": 0}, "mean_difference": 0.06, "mean_absolute_difference_as_percent_of_the_mean_size": 16.7, "mean_absolute_difference_in_changes_between_members_as_percent_of_their_mean_size": 0.0}, "rev-vdW-DF2 against r²SCAN+rVV10": {"on_each_member's_sign": {"agree": 2, "disagree": 0}, "on_each_pair's_order": {"agree": 1, "disagree": 0}, "mean_difference": 0.005, "mean_absolute_difference_as_percent_of_the_mean_size": 12.5, "mean_absolute_difference_in_changes_between_members_as_percent_of_their_mean_size": 22.5}, "RPBE against r²SCAN+rVV10": {"on_each_member's_sign": {"agree": 2, "disagree": 0}, "on_each_pair's_order": {"agree": 1, "disagree": 0}, "mean_difference": -0.05, "mean_absolute_difference_as_percent_of_the_mean_size": 13.9, "mean_absolute_difference_in_changes_between_members_as_percent_of_their_mean_size": 15.0}}}, {"quantity": "the segregation energy from a deep layer to a bare top site, whose covering atom goes to the gas as half a molecule, in eV", "methods_and_checks": ["Plane-wave PAW DFT on slabs in the DFT code, with no zero-point terms. The structures were relaxed with r²SCAN+rVV10, and any other method is a single point on those. This sort of step missed our check against measurements. Against 6 measured segregation enthalpies on Si(001) and Ge(001), r²SCAN+rVV10 was off by 0.29 eV on average (53% of their mean size), and too low in 4. On the same structures the error was 0.30 eV (53%) in HSE06-D3(BJ), 0.26 eV (47%) in rev-vdW-DF2, 0.28 eV (51%) in RPBE. Of 9 differences over 0.3 eV between those cases, r²SCAN+rVV10 had the right sign in 8, and was off by 0.39 eV (72%) on average. The references are all one laboratory's, from growth that may not have reached equilibrium, and no compound was checked. RPBE has no dispersion term, so can put a state that dispersion binds, as it does a large adsorbed molecule, far too high. The methods' agreement is therefore also counted without it. "], "members": [{"member": "Cl", "note": "On a finer k-mesh, r²SCAN+rVV10 gives -0.55 eV.", "r²SCAN+rVV10": -0.62, "HSE06-D3(BJ)": -0.71, "rev-vdW-DF2": -0.58, "RPBE": -0.98}, {"member": "H", "note": "On a finer k-mesh, r²SCAN+rVV10 gives -1.62 eV.", "r²SCAN+rVV10": -1.7, "HSE06-D3(BJ)": -1.67, "rev-vdW-DF2": -1.59, "RPBE": -1.7}], "agreement": {"margin": 0.03, "all methods but RPBE": {"on_each_member's_sign": {"agree": 2, "disagree": 0}, "on_each_pair's_order": {"agree": 1, "disagree": 0}}, "all methods": {"on_each_member's_sign": {"agree": 2, "disagree": 0}, "on_each_pair's_order": {"agree": 1, "disagree": 0}}, "HSE06-D3(BJ) against r²SCAN+rVV10": {"on_each_member's_sign": {"agree": 2, "disagree": 0}, "on_each_pair's_order": {"agree": 1, "disagree": 0}, "mean_difference": -0.03, "mean_absolute_difference_as_percent_of_the_mean_size": 5.2, "mean_absolute_difference_in_changes_between_members_as_percent_of_their_mean_size": 11.1}, "rev-vdW-DF2 against r²SCAN+rVV10": {"on_each_member's_sign": {"agree": 2, "disagree": 0}, "on_each_pair's_order": {"agree": 1, "disagree": 0}, "mean_difference": 0.075, "mean_absolute_difference_as_percent_of_the_mean_size": 6.5, "mean_absolute_difference_in_changes_between_members_as_percent_of_their_mean_size": 6.5}, "RPBE against r²SCAN+rVV10": {"on_each_member's_sign": {"agree": 2, "disagree": 0}, "on_each_pair's_order": {"agree": 1, "disagree": 0}, "mean_difference": -0.18, "mean_absolute_difference_as_percent_of_the_mean_size": 15.5, "mean_absolute_difference_in_changes_between_members_as_percent_of_their_mean_size": 33.3}}}]}